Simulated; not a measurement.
{"formula": "SrNi2Zn", "space_group": "R-3m", "property": "orbital make-up of the electronic states", "method": {"name": "r²SCAN, with Löwdin's projections of the states", "program": "our DFT code", "known_error": "In our tests on 61 crystals, our DFT code and VASP agreed within 0.05 eV on a centre and 1 point on a share nine times in ten, but another choice of orbitals often changes a share by 10 to 60% of itself, and typically moves a centre by 0.1 eV, or by 0.3 for an early metal's d and 0.7 for a metal's p."}, "notes": ["Our DFT code projects the states on free atoms' orbitals, made orthogonal by Löwdin's method, and our own script averages over energy, so counts and shares are approximate.", "A shell's centre is the mean energy of the middle 80% of its filled states, over all its element's atoms, and its marks are the means around their 10% and 90% points. Its count includes its share of the bonds, so a formally empty shell has one too.", "In our tests against measurement (in arXiv:1505.05245 and arXiv:2007.11150), r²SCAN put the d states of Zn and Cd 1.6 to 3.2 eV too high.", "Energies are from the Fermi level, and states are counted down to −12 eV, or −17 for Zn 3d. A shell may have gaps between its marks, so its centre is a mean and needn't be a level. Weight in a distant band can pull a mark far out, and the centre too.", "Densities of states are of both spins, and are converged to about 5%, except beside narrow peaks and in dips. Those at the Fermi level are averaged over about 0.1 eV, so beside a steep edge they take in its tail.", "The rest of the states lies in shells that aren't named, such as most elements' outer s, or in no orbital, as between the atoms. Most metals' empty p shells aren't projected on, so their neighbours' counts and shares take in part of that weight.", "The empty d shell of Sr is projected on for the shares, and not for the counts.", "The d shell of Sr is wide enough to take in part of the neighbours' states, so its weight at the Fermi level can be too high."], "structure": {"cell": {"a": 4.143, "c": 15.549}, "sites": [["Sr", "3a", 0, 0, 0], ["Ni", "6c", 0, 0, 0.1839], ["Zn", "3b", 0, 0, 0.5]], "relaxed_in": "r²SCAN", "starting_structure": "a calculated one from the Open Quantum Materials Database"}, "values": {"filled_shells": {"Ni 3d": {"electrons_per_atom": 9.1, "centre_eV": -1.59, "lower_mark_eV": -2.7, "upper_mark_eV": -0.6}, "Zn 3d": {"electrons_per_atom": 10.0, "centre_eV": -7.21, "lower_mark_eV": -7.4, "upper_mark_eV": -7.0}}, "states_at_the_fermi_level_per_eV_per_atom": 0.52, "mean_states_per_eV_per_atom_in_ranges_from_the_fermi_level": {"−1.5 to 0 eV": 1.59, "−0.3 to 0 eV": 0.71, "0 to 0.3 eV": 0.49, "0 to 1.5 eV": 0.52}, "shares_at_the_fermi_level_percent": {"Ni 3d": 58, "Sr 4d": 14, "Zn 3d": 1, "the rest": 28}, "states_at_the_fermi_level_per_eV_per_atom_of_its_element": {"Sr 4d": 0.28, "Ni 3d": 0.6, "Zn 3d": 0.015}}, "ground_state": {"method": "r²SCAN", "program": "our DFT code", "energy_above_hull_meV_per_atom": 0, "magnetic_order": "none"}, "notes_on_the_results": {"notes": ["Within 1.5 eV of the Fermi level the density of states, per eV and atom and averaged over about 0.1 eV, is highest (3.47) at −1.40 eV. It stays above half of that from −2.08 to −1.23 eV, which reaches beyond those 1.5 eV. Within 1.5 eV of the Fermi level it is lowest (0.45) at +0.70 eV."]}, "run_times": {"this_property": ["Our DFT code, r²SCAN single point with density of states, 2 runs (4 atoms, 10×10×10 k-mesh, 19×19×19 k-mesh for the density of states): 13 to 25 s each on 16 vCPUs (AMD EPYC).", "Of these, the runs added for the analysis of the shells (methods run: r²SCAN) used 3.5 vCPU-minutes.", "Of these, the runs added for the analysis of the Fermi level (methods run: r²SCAN) used 6.7 vCPU-minutes.", "A calculation may also rest on runs that weren't added for it."]}}